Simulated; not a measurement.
{"formula": "Rb2TmInI6", "space_group": "R-3", "property": "refractive index and optical absorption", "method": {"name": "r²SCAN+rVV10 by independent particles, moved to HSE06's gap, without excitons, local fields, phonons or spin–orbit coupling", "program": "our DFT code", "known_error": "We have no test with 4f electrons held in the core, and in our tests on 54 other crystals with direct gaps over 1.2 eV, it missed the refractive index measured below the gap by 3% on average."}, "notes": ["The 4f electrons of Tm are held in the core, so every transition from or to them is missing, and the real crystal can absorb light below these onsets.", "The onsets share the error of HSE06's gap. In our tests on six semiconductors with 4f electrons in the core, HSE06's gap was narrower than the measured one, mostly an edge of absorption, by 0.35 eV on average and by up to 0.6.", "Coordinates of k are in the reciprocal axes of the conventional cell.", "The remaining notes are on the crystal's structure and ground state.", "Tm is calculated as trivalent, with its 4f electrons held in the core, so their moment and levels are left out. Its PAW file is pslibrary's, regenerated with an added f projector that was set by agreement with VASP.", "Tm's empty 4f level may really lie below the conduction band, and narrow the gap.", "The gap in r²SCAN+rVV10 is usually too narrow, unless a real 4f level lies inside it.", "With spin–orbit coupling a gap in r²SCAN+rVV10 is usually too narrow, so it needn't be nearer the real one than the gap without.", "The ground state's values with spin–orbit coupling are our DFT code's without it, plus the changes that VASP finds in r²SCAN, since our DFT code can't add it with our PAW files that hold 4f electrons in the core."], "caution": "Some of these results are doubtful; see the notes after them.", "structure": {"cell": {"a": 8.933, "c": 19.652}, "sites": [["Rb", "6c", 0, 0, 0.2425], ["Tm", "3a", 0, 0, 0], ["In", "3b", 0, 0, 0.5], ["I", "18f", 0.0359, 0.4241, 0.7529]], "relaxed_in": "r²SCAN+rVV10", "starting_structure": "a calculated one from the Alexandria database"}, "values": {"refractive_index_at_long_wavelengths": 2.02, "electronic_permittivity": 4.06, "refractive_index_at_589_nm": 2.12, "refractive_index_at_589_nm_by_polarisation": {"across c": 2.14, "along c": 2.08}, "birefringence_at_long_wavelengths": 0.053, "birefringence_at_589_nm": 0.062, "abbe_number": 12, "onset_of_direct_absorption_at_1_per_μm_eV": 3.27, "onset_above_band_gap_eV": 0.01, "onset_of_direct_absorption_at_10_per_μm_eV": 3.51, "direct_absorption_at_589_nm_per_μm": 0, "efficiency_of_an_ideal_solar_cell_0.5_μm_thick_by_direct_absorption_percent": 2.4}, "ground_state": {"method": "r²SCAN+rVV10", "program": "our DFT code", "energy_above_hull_meV_per_atom": 30, "magnetic_order_without_4f_moments": "none"}, "notes_on_the_results": {"notes": ["Every transition is moved up by 0.46 eV, which makes the least direct gap 3.26 eV, as in HSE06. That is also its band gap, to within 0.02 eV.", "The transition across r²SCAN+rVV10's least direct gap, at the zone-boundary point k = (0.5, 0, 0.5), is allowed: its Kane energy 2|p|²/m is 1.28 eV, as a mean over polarisations (0.80 across c and 2.3 along c).", "The polarisations' onsets lie close together: their spread, from where one reaches 1 per μm to where all do, is 0.02 eV.", "Up to 10 eV, the mean ε₂, smoothed by 0.1 eV, has peaks of 3.0 at 3.8 eV, 6.2 at 4.8 eV, 4.7 at 6.9 eV and 5.0 at 8.0 eV.", "Spin–orbit coupling, which is left out, narrows the least direct gap by an estimated 0.12 eV, and may move the onsets by as much.", "The remaining notes are on the crystal's structure and ground state.", "The crystal's relaxation moved far from the starting structure.", "The crystal's relaxation began in space group R3 with 10 atoms in the primitive cell, and ended within 0.03 Å of the higher symmetry of space group R-3.", "The ground state's band edges weren't searched for again with spin–orbit coupling, so its gap with that may be too wide."]}, "run_times": {"this_property": ["Our DFT code, HSE06 single point with band energies (10 atoms, 3×3×3 k-mesh, bands at 6 k-points): 3.2 min on 16 vCPUs (Intel Xeon).", "Our DFT code, r²SCAN+rVV10 single point with independent-particle optics (10 atoms, 50 k-points, 152 bands, k·p interpolation between the k-points): 79 s on 4 vCPUs (Intel Xeon).", "Our DFT code, r²SCAN+rVV10 single point with independent-particle optics (10 atoms, 50 k-points, 1 k-point for the optics, 34 empty bands): 50 s on 4 vCPUs (Intel Xeon).", "Together these used 60 vCPU-minutes."]}}